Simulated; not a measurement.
{"formula": "Sr2Pt4Sn3Sb", "space_group": "P-4m2", "property": "Mössbauer parameters", "of": {"nucleus": "121Sb"}, "method": {"name": "r²SCAN", "program": "dft", "known_error": "In our tests its isomer shifts missed 16 measured ones by 0.5 mm/s on average, and its quadrupole couplings missed 83 measured ones of various elements, three of them Sb's, by 10% in the median."}, "notes": ["The parameters are for atoms at rest. Velocities are for the γ ray of 37.13 keV. The coupling is eQVzz, for the ground level's tabulated quadrupole moment Q of −543 mb (Stone, IAEA, INDC(NDS)-0833, 2021).", "The isomer shift is against InSb, from the density at the nucleus by a straight line that is fitted to the measured shifts of 16 sites. In our tests that line put InSb itself at +0.47 mm/s, and not at zero. How well it ranks similar crystals hasn't been tested.", "Spin–orbit coupling is left out, which can move the gradients at and beside Pt, Sn and Sb. In our tests it moved some heavy elements' by next to nothing, and Bi's in Bi₂Se₃ by over half."], "values": {"sites": {"Sb": {"isomer_shift_mm_per_s": 0.58, "quadrupole_coupling_mm_per_s": 6.34, "Vzz_1e21_V_per_m2": -14.5, "asymmetry": 0, "Vzz_axis": "along c"}}}, "structure": {"cell": {"a": 4.719, "c": 10.474}, "sites": [["Sr", "2g", 0, 0.5, 0.2448], ["Pt", "1a", 0, 0, 0], ["Pt", "1b", 0.5, 0.5, 0], ["Pt", "2g", 0, 0.5, 0.6245], ["Sn", "1c", 0.5, 0.5, 0.5], ["Sn", "2g", 0, 0.5, 0.8786], ["Sb", "1d", 0, 0, 0.5]], "relaxed_in": "r²SCAN", "starting_structure": "a calculated one from the Alexandria database"}, "ground_state": {"method": "r²SCAN", "program": "dft", "energy_above_hull_meV_per_atom": 37, "magnetic_order": "none"}, "notes_on_the_results": {"notes": ["By Löwdin's projections, Sb's valence shell holds 1.57 s and 3.34 p electrons, of which the p orbital along the axis of Vzz holds 1.24 electrons, and the two across it 1.05 each on average. These counts move charge from anions to cations, so they compare only between sites with like neighbours, and to about 0.03 electron. In our tests an imbalance of under 0.2 electron followed the gradient poorly. In a few test crystals an s electron was worth about −19 mm/s of shift, and a p electron +1."]}, "run_times": {"this_property": ["r²SCAN single point with electric field gradients (10 atoms, 1,690 k-points): 28 s on 16 vCPUs (AMD EPYC).", "r²SCAN single point with electric field gradients (10 atoms, 784 k-points): 69 s on 4 vCPUs (AMD EPYC).", "r²SCAN single point (10 atoms, 384 k-points): 53 s on 4 vCPUs (AMD EPYC).", "Together these used 16 vCPU-minutes."]}}